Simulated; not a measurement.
{"formula": "Sc3Zr3TaN8", "space_group": "R-3m", "property": "optical response and colour of a metal", "method": {"name": "r²SCAN", "program": "dft", "known_error": "In our tests on 21 metals, its reflectance near 633 nm missed the measured one by 4 percentage points in the median, but by 19 to 28 in copper, TiN and AuAl₂, and in an earlier test by 38 in VN."}, "notes": ["The spectrum is that of independent particles, without local fields or spin–orbit coupling. The free electrons' damping isn't calculated, but taken as 0.1 eV. The transitions between bands are smeared by 0.1 eV, and their lifetimes, which would smooth peaks and dips, are left out.", "A reflectance is a flat surface's at normal incidence, and the colour is that of its mirror reflection in daylight. They and ε are means over polarisations. The film is free-standing and has that mean ε, and the sunlight is AM1.5G. The sphere is far smaller than the wavelength, and a value for a range is a mean over photon energy. The dip is the lowest clear local minimum from 390 to 750 nm, and its place is only rough.", "The lowest plasmon is taken as the first energy at which ε₁ rises through zero with an ε₂ under 2, or under 5 if that zero is sharp. The strongest peak of energy loss can lie far higher."], "structure": {"cell": {"a": 6.381, "c": 15.607}, "sites": [["Sc", "9d", 0.5, 0, 0.5], ["Zr", "9e", 0.5, 0, 0], ["Ta", "3a", 0, 0, 0], ["N", "6c", 0, 0, 0.2497], ["N", "18h", 0.1563, 0.8437, 0.077]], "relaxed_in": "r²SCAN", "starting_structure": "a calculated one from the Alexandria database"}, "values": {"unscreened_plasma_energy_of_free_electrons_eV": 4.6, "polarisation_of_plasmon_and_onset": "none, as they are those of the mean ε", "lowest_plasmon_eV": 1.73, "interband_onset_eV": null, "width_of_clear_window_above_plasmon_eV": 1.01, "reflectance_percent": {"450 nm": 27, "550 nm": 14, "633 nm": 6, "650 nm": 5}, "permittivity_at_633_nm": {"ε1": 2.4, "ε2": 0.9}, "dip_in_reflectance": {"wavelength_nm": 670, "reflectance_percent": 4}, "interband_ε2": {"0.5 eV": 3.7, "0.75 eV": 1.1, "1 eV": 1.4, "1.25 eV": 4.1, "1.5 eV": 1.7, "2 eV": 0.61, "3 eV": 7.1, "5 eV": 4.5}, "colour_CIELAB": {"L*": 43, "a*": -1, "b*": -26, "C*": 26}, "sunlight_absorbed_by_an_opaque_piece_percent": 57, "daylight_through_a_10_nm_film_percent": 87, "width_of_hyperbolic_range_eV": 0.0, "absorption_of_a_small_sphere_in_water_um2_per_um3": {"400 to 700 nm": 4.8, "700 to 1350 nm": 28}, "mean_interband_ε2_from_800_to_2500_nm": 2.2}, "ground_state": {"method": "r²SCAN", "program": "dft", "energy_above_hull_meV_per_atom": 34, "magnetic_order": "none"}, "notes_on_the_results": {"notes": ["With the transitions between bands, the lowest plasmon lies at 1.73 eV, where the mean ε₁ rises through zero and ε₂, with the free electrons' part, is 1.3. By axis, the lowest plasmons are: 1.72 eV across c and 1.74 eV along c.", "Up to 8 eV, the mean ε₂ of the transitions between bands has local peaks of 4.1 at 1.2 eV and 8.2 at 3.3 eV. It is already over 1 at 0.3 eV, the lowest energy that is looked at, so no onset is given. But it falls under 1 higher up. Counting only energies below 5 eV, it stays there longest from 1.67 eV, and that stretch ends at 2.73 eV. It stays under 1 from the plasmon up to 2.73 eV, which is a clear window of 1.01 eV.", "Between 0.5 and 5 eV, a small sphere of it in water absorbs with its most prominent peak at 1.52 eV, where its cross-section for each volume is 68 μm² per μm³ and ε is −2.8 + 2.1i. The sphere's plasmon needs ε₁ near −3.5 and a small ε₂."]}, "run_times": {"this_property": ["r²SCAN single point with independent-particle optics (15 atoms, 7×7×7 k-mesh, 157 bands, k·p interpolation between the k-points): 87 s on 4 vCPUs (AMD EPYC)."]}}